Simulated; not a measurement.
{"formula": "MgGeN2", "space_group": "Cm", "property": "point defect", "of": {"defect": "C on N's site", "site": ["N", "2a", 0.2004, 0, 0.0944]}, "method": {"name": "HSE06 supercell at one k-point, with the atoms held where r²SCAN left them after a search in PBEsol, and corrected for its size", "program": "VASP 6.6.1, with our DFT code for the band gap and the permittivities, and pydefect 0.10.1 for the correction"}, "notes": ["Only the nearest neighbours are listed, so longer bonds may be left out.", "The remaining notes are on the crystal's structure and ground state.", "The gap in r²SCAN is typically 20 to 30% too narrow, by our tests."], "caution": "Some of these results are doubtful; see the notes after them.", "values": {"host_band_gap_eV": 2.76, "stable_charges": [0, -1], "transition_levels": [{"charges": "0/-1", "above_valence_band_eV": 1.17, "below_conduction_band_eV": 1.59}]}, "structure": {"cell": {"a": 10.547, "b": 3.149, "c": 5.738, "beta": 98.56}, "sites": [["Mg", "2a", 0, 0, 0], ["Mg", "2a", 0.2491, 0, 0.7536], ["Ge", "2a", 0.4955, 0, 0.5144], ["Ge", "2a", 0.7463, 0, 0.2661], ["N", "2a", 0.2004, 0, 0.0944], ["N", "2a", 0.4428, 0, 0.7956], ["N", "2a", 0.6728, 0, 0.5405], ["N", "2a", 0.9296, 0, 0.3325]], "relaxed_in": "r²SCAN", "starting_structure": "a calculated one from the Alexandria database"}, "ground_state": {"method": "r²SCAN", "program": "our DFT code", "energy_above_hull_meV_per_atom": 99, "magnetic_order": "none"}, "notes_on_the_results": {"notes": ["Charges from +3 to −1 were calculated, in a supercell of 80 atoms whose images lie 10.5 Å apart. There, at one mean-value k-point, away from Γ, VASP relaxed 18 defect structures with PBEsol, and then, with r²SCAN, the best at each charge that the defect held. A relaxation stops, often at its first step in the second functional, once it is predicted to gain under 4 meV more in the first or 8 meV in the second, and that gain is counted. One that runs out of steps may have up to 50 meV left. The size correction (after Kumagai and Oba) uses a static permittivity of 7.8 to 10.1 by axis. Of three sites it is on the one that is lowest at a charge of −1, by 0.33 and 1.37 eV in PBEsol. Its other charges were started only there, and on another site its levels may differ. Of the four sites that N has, only three were calculated.", "VASP then ran HSE06 on two of the defect's structures and on the perfect cell, with the atoms held. Those are the states that were stable in r²SCAN or might become so, and the hybrid hasn't tested any other charge. The valence-band top is the perfect cell's highest level, moved by r²SCAN's step from its k-point to the true top, and the gap of 2.8 eV is HSE06's by our DFT code.", "As the Fermi level rises through the gap, the defect's charge goes from 0 to −1. (0/−1) lies 1.17 eV above the valence-band top and 1.59 eV below the conduction-band bottom. No positive state was found to be stable in the gap.", "Counting from the valence-band top, the study from r²SCAN's energies, in the same gap, has (0/−1) at 1.23 eV.", "At a charge of −1, it has 2 Ge at 1.88 Å and 2 Mg at 2.10 Å, where N had 2 Ge at 1.88 Å and 2 Mg at 2.10 Å. At a charge of 0, with one unpaired electron and 65% of the atoms' spin on one C, it has 2 Ge at 1.93 Å and 2 Mg at 2.15 to 2.21 Å, where N had 2 Ge at 1.88 Å and 2 Mg at 2.10 Å.", "HSE06 often makes so wide a gap too narrow, by a few tenths of an eV or, in the widest, by over 2 eV, so levels may lie further from one edge or both than is given, and one just inside the true gap may be missed.", "The remaining notes are on the crystal's structure and ground state.", "The crystal lies 99 meV per atom above another structure of this formula, one from the Materials Project in space group Pna2_1."], "on_the_method": {"known_error": "Only two deep acceptors' levels were checked, which were 0.06 and 0.13 eV deeper than measured."}}, "run_times": {"this_property": ["Our DFT code, r²SCAN single point (8 atoms, 96 k-points): 9 s on 4 vCPUs (Intel Xeon).", "Our DFT code, HSE06 single point with band energies (8 atoms, 96 k-points, bands at 2 k-points): 14 min on 16 vCPUs (Intel Xeon).", "Our DFT code, r²SCAN single point with band energies (8 atoms, 225 k-points, bands at 4 k-points): 12 s on 4 vCPUs (Intel Xeon).", "Our DFT code, r²SCAN DFPT Γ-point phonons, permittivity and Born charges with their ground state (8 atoms, 160 k-points, further k-points of its own for the field's response): 42 s on 16 vCPUs (Intel Xeon).", "pydefect, finite-size charge corrections, 20 runs: 2 to 3 s each on 4 vCPUs (AMD EPYC), summing to 42 s.", "Its runs, timed or not, include those on the perfect crystal, and the semilocal search for the defect's structures."]}}